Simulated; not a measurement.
{"formula": "BaFeCoAs2", "space_group": "I-4m2", "property": "magnetic ground state among collinear orders", "method": {"name": "r²SCAN", "program": "dft", "known_error": "On metals of V to Ni other than oxides and halides in our tests, it told rightly whether a magnet has a net moment or is an antiferromagnet in 82 of 96, made strong magnets' net moments 14% too large on average, and gave moments to 13 of 22 that have no magnetic order. Its competing phases and elements may have used any of our builds. Put on one zero, their energies agreed within 0.13 meV per atom in nine of ten, but about one magnetic run in fifty ended in another state."}, "notes": ["The moments are spins alone, and a site's is that within a sphere whose radius is about 0.4 of its atom's shortest bond.", "r²SCAN puts the magnetic metals Cr, Fe and Co too low in energy beside many of their compounds, so one that has been made can seem unstable, most of all where that element is among its competing phases.", "Plain r²SCAN's moments in the antiferromagnetic metals that we tested were about right where the measured ones are large, but 1 to 2 μB too high where those are about 2 μB or less. Plain r²SCAN also gives moments, small or large, to many metals that have no magnetic order."], "caution": "Some of these results are doubtful; see the notes after them.", "values": {"magnetic_order": "antiferromagnetic", "kind_of_order_is_decided_in_this_method": true, "net_moment_μB_per_formula_unit": 0.0, "site_moments_μB": {"Fe": [2.88, -2.88], "Co": [1.62, -1.62]}, "list_of_orders": [{"order": "spins opposed in half of the Co–Fe pairs at 2.83 Å, all of the Fe–Fe pairs at 4.00 Å, all of the Co–Co pairs at 4.00 Å and none of the Co–Fe pairs at 6.42 Å", "energy_meV_per_magnetic_atom": -120}, {"order": "spins opposed in half of the Co–Fe pairs at 2.83 Å, all of the Fe–Fe pairs at 4.00 Å, all of the Co–Co pairs at 4.00 Å and half of the Co–Fe pairs at 6.42 Å", "energy_meV_per_magnetic_atom": -118}, {"order": "the ground state's order (spins opposed in half of the Co–Fe pairs at 2.83 Å, all of the Fe–Fe pairs at 4.00 Å, all of the Co–Co pairs at 4.00 Å and all of the Co–Fe pairs at 6.42 Å)", "energy_meV_per_magnetic_atom": -115}, {"order": "Co opposed to Fe (spins opposed in all of the Co–Fe pairs at 2.83 Å, none of the Fe–Fe pairs at 4.00 Å, none of the Co–Co pairs at 4.00 Å and all of the Co–Fe pairs at 6.42 Å)", "energy_meV_per_magnetic_atom": 0}, {"order": "Co opposed to Fe (spins opposed in all of the Co–Fe pairs at 2.83 Å, none of the Fe–Fe pairs at 4.00 Å, none of the Co–Co pairs at 4.00 Å and all of the Co–Fe pairs at 6.42 Å) with another filling of the orbitals", "energy_meV_per_magnetic_atom": 14.3}]}, "structure": {"cell": {"a": 3.998, "c": 12.99}, "sites": [["Ba", "2a", 0, 0, 0], ["Fe", "2c", 0, 0.5, 0.25], ["Co", "2d", 0, 0.5, 0.75], ["As", "4e", 0, 0, 0.3522]], "relaxed_in": "r²SCAN", "starting_structure": "a calculated one from the Alexandria database"}, "ground_state": {"method": "r²SCAN", "program": "dft", "energy_above_hull_meV_per_atom": 48}, "notes_on_the_results": {"notes": ["By their coarse meshes of k-points, the list's energies can be several meV off.", "Spins are opposed in half of the Co–Fe pairs at 2.83 Å and in all of the Co–Co pairs at 4.00 Å.", "This is the lowest state found from 15 collinear starts. The list's distances and energies, per Fe or Co atom, are from rougher runs with fewer k-points, on the structure relaxed from parallel spins. With the two compared states relaxed and with the full k-points, this state lies 121 meV per Fe or Co atom below the state that parallel spins led to. The order that is lowest in the list ends 0.8 meV per Fe or Co atom above this one. Some spins of a parallel start turned over by themselves, so there is no relaxed parallel state to compare with. The list leaves out further states, from −90 up.", "In its magnetic order, a distortion strains the crystal by up to 1.2%, which is averaged out in the structure that is given."]}}